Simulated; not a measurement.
{"property": "capture of carriers at a defect's level", "host": "Hf₀.₅Zr₀.₅O₂ in hafnia's polar orthorhombic form, with Hf and Zr in alternate (001) planes", "formula": "HfZrO4", "space_group": "Pc", "defect": "Al on a site of Hf next to N on a site of O", "symbol": "Al_Hf–N_O", "level": "(+1/0)", "lies_on": "site 2 of O's 4 kinds (2 Hf and 1 Zr at a mean 2.11 Å in the crystal)", "method": "Every value is calculated by DFT, and not measured, in our plane-wave PAW DFT code. Each is under its method's name: the screened hybrid HSE06; DD-r²SCAN, which is r²SCAN with a share of 1/ε∞ = 0.205 of unscreened exact exchange; the middle-range hybrid HISS; or plain r²SCAN, whose gap is too narrow. The cell has 144 sites, on r²SCAN's lattice, with one mean-value k-point and smooth cutoffs centred on 510 eV (HSE06 and HISS) and 540 eV (DD-r²SCAN and r²SCAN). Each charge's start came from a search of many sites, shapes and spins in r²SCAN and HSE06, on an earlier build. HSE06 relaxed those starts. To find two states that a downhill path joins, one charge's structure is then given the other charge and relaxed. Each method relaxed both states at those spins, and followed each along the line through the minima, with closed shells kept unpolarised. Lower electronic states were searched for at both minima's structures, and not at the other points. The points take a looser SCF tolerance than the default, which moved a test's energy by under 0.2 meV. Where the carrier leaves its orbital on the defect, the difference of the two curves is extended as a straight line. Levels have Kumagai and Oba's correction (Phys. Rev. B 89, 195205), and count from that method's own band edges. The ions beyond the cell are added, as a second vibration that a point charge displaces, to the relaxation energies, Huang–Rhys factors, light, barriers and cross-sections. Cross-sections follow Alkauskas, Yan and Van de Walle (Phys. Rev. B 90, 075202), on each method's anharmonic curves. All take HSE06's electron–phonon coupling with the bands within 26 meV of the edge, uncorrected for the cell's charge, and a point charge's Sommerfeld factor at HSE06's harmonic mean mass. That analysis is by our own code. There is no spin–orbit coupling, dispersion term, vibrational entropy or narrowing of the gap by vibrations.", "lab_check": {"result": "This kind missed most of the marks that were set before it was compared with measurements. Only its levels passed. The figures are HSE06's, mostly for Si, Ge and GaN, and no gate oxide or silicon nitride was checked.", "levels": "Passed in HSE06 and DD-r²SCAN, and missed in the other two. 55 of 57 were found, and missed by 0.13 eV on average (10% of the gap), and by up to 0.67. DD-r²SCAN's missed by 0.13, HISS's by 0.18 and r²SCAN's by 0.28. Differences within a host missed by 0.14 eV, which is 90% of their mean size, though those over 0.2 eV had the right sign in 93% of pairs. The only three in oxides (Ga₂O₃ and ZnO) were all about 0.4 eV too shallow (34 to 71% of their depth). HSE06's gaps of GaN and AlN are 8% too narrow, and the other hybrids' 5 to 16% too wide. Oxides' gaps may be further off.", "relaxation_energies": "Missed. 20 were too large by 0.17 eV on average (53% of the measured mean), as an offset and not a factor, and the other hybrids' were larger still. In GaN about 0.07 eV of that comes from how the measured ones are defined. Changes within a host were good to 28%, and those over 0.1 eV had the right sign in 96% of pairs. Ten phonon energies were 37% too low, largely as they leave out the ions beyond the cell.", "light": "Missed. All 16 energies were too low, by 0.45 eV on average (17%; DD-r²SCAN's missed by 12% and HISS's by 11%) and by up to 1.3 in ZnO, though changes over 0.2 eV within a host all had the right sign. Ten widths in GaN were within 11% on average, but their order was unreliable.", "cross_sections": "Missed badly. 30 of 44 got a value. The 16 that release under three times their relaxation energy were off by a median factor of 10, and by up to 10⁵. The other 14 were off by a median factor of about 6,000, and by up to 10¹⁰ or more, nearly all too low, as were all 7 at attractive centres.", "barriers": "Missed. The cross-sections' own had a value for only 11, which missed by 0.02 eV on average, or as much as their size. Of the 16 classical barriers on the curves, 8 were under 0.1 eV, and the rest were 0.12 to 2.3 eV. So a high barrier or a small cross-section here doesn't show that the real capture is slow."}, "known_error": "A random sample, of 69 levels of 25 defects, was repeated in HSE06 in a cell about twice as large, at one k-point. In gaps over 2 eV the levels moved by 0.3% of the gap on average, the relaxation energies by 1.5% of their mean and the barriers by 5% of theirs. In narrower gaps those were 1.3%, 7% and 27%, the last mostly in a few cases. Cross-sections typically moved under twofold, but at worst by over 10⁵ (in Ge). By the later, fuller set of those repeats, about one in nine distances between the minima, and one in seven Huang–Rhys factors, moved by 10% or more. Searching 26 crossings in all coordinates changed their barriers by about 20% of their mean, and lowered 5 by over 0.1 eV. In a small cell, VASP's HSE06 repeated 172 sums of the two relaxation energies to 0.3% of their mean in the wider gaps, and to 0.5% in the narrower. In one more it ended in another electronic state, and was 55% higher. A barrier that rests on an extended curve is rough. Searching 61 defects again, with three times the random moves, found a lower state at 7 of their 183 stable charges (4%).", "definitions": "Q is the mass-weighted distance along the straight line from the higher charge's minimum (x = 0) to the lower's (x = 1). A charge's relaxation energy is its energy at the other's structure above its own minimum. Its phonon energy is from the cell's curvature along Q about that minimum, and its Huang–Rhys factor counts the phonons in its relaxation. A barrier on the curves is the least classical energy at which the two states meet, with the carrier at its band's edge. Tunnelling or a crossing off the line can make a real activation energy far lower, and a repulsive centre's field adds to it. Marcus's is (released − λ)²/4λ, for the mean relaxation energy λ, where the two are within twofold. A capture is inverted if it releases more than the final charge's relaxation energy. Light's energies are vertical ones, between the level and that band's edge. They're given where they lie in the gap and both charges keep the carrier on the defect, and don't show that it glows. A width is at half height, for a Gaussian. It takes one vibration along the line for all those in the cell, and so is narrower than they would give wherever soft and stiff ones both take part. A cross-section is for direct capture by many phonons alone, into one final structure, and is the coefficient over √(3kT/m), with the density-of-states mass. It leaves out capture through excited or hydrogen-like states, other vibrations, Auger capture and light, so a real one can be far larger. The carrier is taken to be in its band, though many oxides trap holes by themselves. A host's atom between the sites, with an empty site beside it, has sometimes just swung aside by about 1 Å, with its bonds whole. A small v is a vacancy.", "notes_with_values_in_HSE06_unless_they_name_another_method": ["In this host HSE06 traps a hole with no defect, about 0.35 eV from its band's edge. So a defect binds one only by as much as its level is deeper than that.", "Some of these results are doubtful; see the notes after them."], "band_gap_eV": {"HSE06": 5.62, "DD-r²SCAN": 6.33, "HISS": 6.49, "r²SCAN": 4.47}, "level_above_valence_band_eV": {"HSE06": 2.79, "DD-r²SCAN": 3.22, "HISS": 3.48, "r²SCAN": 1.97}, "distance_between_the_minima_u½Å": {"HSE06": 2.85, "DD-r²SCAN": 2.85, "HISS": 2.77, "r²SCAN": 2.92}, "longest_move_of_an_atom_Å": {"HSE06": 0.26, "DD-r²SCAN": 0.27, "HISS": 0.24, "r²SCAN": 0.3}, "part_of_each_relaxation_energy_from_ions_beyond_the_cell_eV": 0.29, "states": [{"charge": 1, "net_spin_μB": 1, "structure_in_HSE06": "One Al lies 0.49 Å from a 7-fold site of Hf, with 4 O at 1.81 to 2.00 Å and 1 N at 1.93 Å. One N lies between the sites, with 1 O at 1.39 Å, 1 Al at 1.93 Å and 1 Zr at 2.36 Å. A 3-fold site of O is empty, 2.47 Å from the Al and 1.11 Å from the N. Those two atoms are 1.93 Å apart.", "relaxation_energy_eV": {"HSE06": 1.4, "DD-r²SCAN": 1.45, "HISS": 1.49, "r²SCAN": 1.32}, "phonon_energy_meV": {"HSE06": 35, "DD-r²SCAN": 36, "HISS": 38, "r²SCAN": 34}, "Huang_Rhys_factor": {"HSE06": 35.0, "DD-r²SCAN": 36.0, "HISS": 35.0, "r²SCAN": 34.0}}, {"charge": 0, "net_spin_μB": 0, "structure_in_HSE06": "One Al lies 0.39 Å from a 7-fold site of Hf, with 5 O at 1.83 to 2.31 Å and 1 N at 1.88 Å. One N lies 0.85 Å from a 3-fold site of O, with 1 O at 1.54 Å, 1 Al at 1.88 Å and 1 Zr at 2.15 Å. Those two atoms are 1.88 Å apart. Of the host's other atoms, these have drawn together: O–Zr from 3.23 to 2.64 Å.", "relaxation_energy_eV": {"HSE06": 1.3, "DD-r²SCAN": 1.34, "HISS": 1.38, "r²SCAN": 1.24}, "phonon_energy_meV": {"HSE06": 32, "DD-r²SCAN": 33, "HISS": 34, "r²SCAN": 30}, "Huang_Rhys_factor": {"HSE06": 35.0, "DD-r²SCAN": 36.0, "HISS": 35.0, "r²SCAN": 35.0}}], "electron_capture": {"reaction": "Al_Hf–N_O(+1) + e⁻ → Al_Hf–N_O(0)", "centre": "attractive", "energy_released_eV": {"HSE06": 2.82, "DD-r²SCAN": 3.11, "HISS": 3.02, "r²SCAN": 2.5}, "Marcus's_barrier_eV": {"HSE06": 0.4, "DD-r²SCAN": 0.53, "HISS": 0.44, "r²SCAN": 0.29}, "emitted_light_eV": {"HSE06": 1.53, "DD-r²SCAN": 1.77, "HISS": 1.64, "r²SCAN": 1.26}, "its_width_at_0_K_eV": {"HSE06": 0.55, "DD-r²SCAN": 0.56, "HISS": 0.57, "r²SCAN": 0.53}, "absorbed_light_that_frees_the_carrier_eV": {"HSE06": 4.23, "DD-r²SCAN": 4.56, "HISS": 4.51, "r²SCAN": 3.82}, "doubts_on_the_cross_section": "An attractive centre often captures much faster through its hydrogen-like states.", "direct_multiphonon_cross_section_at_300_K_cm²": {"HSE06": 1.4e-19, "DD-r²SCAN": 3.9e-21, "HISS": 5.7e-20, "r²SCAN": 3.2e-18}, "its_range_among_the_hybrids_in_decades": 1.6, "in_HSE06": {"coupling_eV_per_u½Å": 0.013, "coupling_taken_at": "Al_Hf–N_O(0)", "Sommerfeld_factor_at_300_K": 9.2, "coefficient_at_300_K_cm³_per_s": 1.2e-12, "cross_section_cm²": {"150 K": 3.7e-20, "450 K": 7.2e-19}, "its_activation_energy_near_300_K_eV": 0.09}}, "hole_capture": {"reaction": "Al_Hf–N_O(0) + h⁺ → Al_Hf–N_O(+1)", "centre": "neutral", "energy_released_eV": {"HSE06": 2.79, "DD-r²SCAN": 3.22, "HISS": 3.48, "r²SCAN": 1.97}, "barrier_on_the_curves_eV": {"r²SCAN": 0.09}, "Marcus's_barrier_eV": {"HSE06": 0.38, "DD-r²SCAN": 0.6, "HISS": 0.73, "r²SCAN": 0.09}, "emitted_light_eV": {"HSE06": 1.39, "DD-r²SCAN": 1.77, "HISS": 1.99, "r²SCAN": 0.64}, "its_width_at_0_K_eV": {"HSE06": 0.58, "DD-r²SCAN": 0.59, "HISS": 0.61}, "absorbed_light_that_frees_the_carrier_eV": {"HSE06": 4.09, "DD-r²SCAN": 4.56, "HISS": 4.85, "r²SCAN": 3.2}, "direct_multiphonon_cross_section_at_300_K_cm²": {"HSE06": 2e-20, "DD-r²SCAN": 1.7e-22, "HISS": 1.7e-23, "r²SCAN": 1.7e-17}, "its_range_among_the_hybrids_in_decades": 3.1, "in_HSE06": {"coupling_eV_per_u½Å": 0.0023, "coupling_taken_at": "Al_Hf–N_O(+1)", "Sommerfeld_factor_at_300_K": 1.0, "coefficient_at_300_K_cm³_per_s": 1.5e-13, "cross_section_cm²": {"150 K": 3.4e-21, "450 K": 1e-19}, "its_activation_energy_near_300_K_eV": 0.1}}, "agreement_between_methods": {"the_level_lies": {"in the gap's lower half": "HSE06 and r²SCAN", "in the gap's upper half": "DD-r²SCAN and HISS"}, "the_lower_barrier_on_the_curves_is": {"the hole's": "HSE06, DD-r²SCAN and r²SCAN", "neither, within 0.05 eV or both too high": "HISS"}, "the_electron's_capture_is": {"inverted": "HSE06, DD-r²SCAN, HISS and r²SCAN"}, "the_hole's_capture_is": {"inverted": "HSE06, DD-r²SCAN, HISS and r²SCAN"}, "range_of_λ_among_the_hybrids_as_percent_of_its_mean": 6}, "atoms_in_HSE06": {"orbital_that_takes_the_carrier": "By Löwdin's projections at x = 0.5 and one k-point, which can make like atoms differ, it has 71% on N1 (mostly p) and 7% on O1 (mostly p), and 1% on the half of the atoms that is furthest from the defect.", "bonds_and_near_distances_that_change_most_Å_from_+1_to_0": ["O1–Zr1 2.898 → 2.640", "Zr1–N1 2.357 → 2.154", "O1–N1 1.393 → 1.544", "O12–Zr1 2.168 → 2.272", "Zr1–O11 2.124 → 2.225", "Zr2–O13 2.237 → 2.303"], "columns": "atom | place at x = 0, in Å from the defect's middle | move to x = 1, in Å | moments at x = 0 and 1, in μB | Bader charges likewise", "nearest_atoms": ["Al1 | 0.35 -1.16 0.75 | -0.03 0.12 -0.03 | 0.02 0.00 | 2.57 2.57", "N1 | 0.33 0.36 -0.43 | -0.24 0.08 0.03 | 0.71 0.00 | -0.61 -1.12", "O1 | 1.72 0.35 -0.46 | -0.10 0.07 -0.06 | 0.12 0.00 | -0.94 -1.04", "O2 | -1.07 -1.91 1.58 | -0.01 0.04 -0.02 | 0.00 0.00 | -1.50 -1.49", "O3 | 1.50 -2.26 1.71 | -0.01 0.04 -0.04 | 0.00 0.00 | -1.48 -1.47", "O4 | 0.76 0.06 2.18 | 0.01 0.00 0.07 | 0.02 0.00 | -1.45 -1.45", "O5 | 1.21 -2.15 -0.76 | -0.01 0.01 -0.03 | 0.01 0.00 | -1.47 -1.46", "Zr1 | -0.02 1.83 -2.24 | 0.02 -0.10 0.11 | 0.01 0.00 | 2.71 2.69", "O6 | -1.37 2.92 -0.85 | -0.01 0.08 0.01 | 0.00 0.00 | -1.40 -1.40", "Hf1 | -2.57 1.87 0.49 | 0.07 -0.01 -0.01 | 0.01 0.00 | 2.75 2.75", "O7 | -3.19 0.15 -0.35 | 0.01 -0.01 0.02 | 0.00 0.00 | -1.38 -1.39", "O8 | 0.81 0.14 -2.99 | 0.03 0.01 -0.09 | 0.03 0.00 | -1.34 -1.35", "O9 | -1.50 -2.00 -0.97 | -0.04 -0.06 -0.03 | 0.01 0.00 | -1.35 -1.34", "O10 | -1.84 0.78 2.11 | -0.02 0.03 0.06 | 0.00 0.00 | -1.36 -1.37", "Zr2 | 2.51 -0.91 -2.20 | -0.05 0.02 0.03 | 0.02 0.00 | 2.74 2.74", "O11 | -1.14 3.20 -3.41 | 0.01 -0.03 0.02 | 0.00 0.00 | -1.39 -1.39", "O12 | 1.49 2.83 -3.44 | 0.02 0.01 0.02 | 0.00 0.00 | -1.38 -1.38", "O13 | 4.10 -1.88 -3.43 | 0.01 0.00 0.00 | 0.00 0.00 | -1.38 -1.39"]}, "curves_in_HSE06": {"columns": "x | Q in u½Å | the cell's energy in eV above its own minimum, of Al_Hf–N_O(+1) | of Al_Hf–N_O(0). Brackets mark a point that the curve leaves out, as one charge's electrons are changing their state there or before it, and a dash one that wasn't obtained.", "points": ["-1.38 | -3.93 | 2.611 | 5.691", "-1.03 | -2.93 | 1.411 | 4.164", "-0.69 | -1.96 | 0.611 | 2.890", "-0.34 | -0.98 | 0.149 | 1.837", "0.00 | 0.00 | 0.000 | 1.013", "0.25 | 0.71 | 0.075 | 0.568", "0.50 | 1.42 | 0.292 | 0.252", "0.75 | 2.14 | 0.643 | 0.063", "1.00 | 2.85 | 1.118 | 0.000", "1.37 | 3.91 | 2.036 | 0.139", "1.77 | 5.06 | 3.250 | 0.601", "2.18 | 6.22 | (4.227) | 1.401", "2.61 | 7.43 | – | 2.597"]}, "host_crystal": {"primitive_cell_Å": ["0.0000 5.0511 0.0000", "-0.0077 0.0000 5.0781", "5.2654 0.0000 -0.0080"], "supercell_matrix": [[-2, 1, -1], [1, -2, -1], [-1, -2, 1]], "nearest_image_Å": 12.5, "means_over_directions_in_r²SCAN": {"optical_permittivity": 4.88, "static_permittivity": 23.6, "mean_longitudinal_optical_phonon_meV": 83}, "masses_of_one_band_and_valley_in_HSE06": {"electron": {"density_of_states": 1.8, "harmonic_mean": 1.8}, "hole": {"density_of_states": 2.5, "harmonic_mean": 1.7}}}, "notes_on_the_results": {"notes_with_values_in_HSE06_unless_they_name_another_method": ["In Al_Hf–N_O(+1), N has left its site.", "This Al_Hf–N_O(0) lies 0.31 eV above the lowest that was found at that charge, and so is metastable. The level between the two charges' lowest states is at 2.49 eV from the valence band's edge.", "Al_Hf–N_O(0) is never the lowest charge (a negative U), by at least 0.03 eV: +1 and -2 are equal at 2.45 eV from the valence band's edge, though their lowest states and its own aren't all on one kind of site."]}, "run_times": ["HSE06 relaxation and search for lower electronic states in our DFT code, 4 runs (144 atoms): 30 to 51 s each on one H100.", "HSE06 in our DFT code: both charges' relaxations, the points of both curves, and the searches for lower electronic states (144 atoms): 237 s on one H100.", "HSE06 relaxation of the perfect supercell, and band edges in the primitive cell, in our DFT code (144 atoms): 24 s on one H200.", "HSE06 electron–phonon couplings with the band edges in our DFT code (144 atoms): 155 s on one H100.", "DD-r²SCAN in our DFT code: both charges' relaxations, the points of both curves, and the searches for lower electronic states (144 atoms): 272 s on one H100.", "DD-r²SCAN relaxation of the perfect supercell, and band edges in the primitive cell, in our DFT code (144 atoms): 24 s on one H200.", "HISS in our DFT code: both charges' relaxations, the points of both curves, and the searches for lower electronic states (144 atoms): 318 s on one H100.", "HISS relaxation of the perfect supercell, and band edges in the primitive cell, in our DFT code (144 atoms): 34 s on one H200.", "r²SCAN in our DFT code: both charges' relaxations, the points of both curves, and the searches for lower electronic states (144 atoms): 900 s on 32 vCPUs (Intel Xeon 6975P-C).", "r²SCAN relaxation of the perfect supercell, and band edges in the primitive cell, in our DFT code (144 atoms): 17 s on 32 vCPUs (AMD EPYC)."]}